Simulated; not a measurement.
{"formula": "NaVS2", "space_group": "R-3m", "property": "infrared spectrum", "method": {"name": "r²SCAN+U (U = 1 eV on V), from the harmonic vibrations at Γ and the Born charges, with those charges from Berry phases, and with the electronic permittivity in HSE06", "program": "dft", "known_error": "In our tests of r²SCAN on 200 measured infrared and Raman lines of 41 crystals, half of the frequencies were within 1.6% and nine in ten within 7%, soft ones worst, but no intensity was compared with a measurement; none of those tests was on a magnet or was in r²SCAN+U."}, "notes": ["By symmetry, the optical modes are 6Ag + 3Bg, seen in Raman spectra alone; and 4Au + 8Bu, seen in infrared spectra alone.", "Only a few kinds of bond are examined in naming a mode's motion, so it may also stretch others.", "The lines are at their harmonic, transverse frequencies. Stability away from Γ wasn't calculated. Intensities are areas, averaged over directions and for a mole of the formula as it's written. A relative one has the largest as 100, and is null where symmetry forbids the line. Brackets give the direction of the field that is absorbed. Only the main shares of the kinetic energy are given.", "HSE06, or a U, can also open a gap in a crystal that is really a metal, and an insulator's response then doesn't apply to it.", "The remaining notes are on the crystal's structure and ground state.", "Without a U, r²SCAN can turn an insulating sulfide or selenide with moments into a metal, as r²SCAN did GaV₄S₈ in our tests, though most such metals had no gap in HSE06 either.", "r²SCAN can give a metal moments that are too large, or that the real one lacks, and can choose the wrong order."], "caution": "Some of these results are doubtful; see the notes after them.", "values": {"infrared_active_lines": 12, "strongest_line_cm-1": 263, "its_intensity_km_per_mol": 736, "total_intensity_km_per_mol": 1662, "highest_polar_longitudinal_frequency_cm-1": 381, "lines": [{"frequency_cm-1": 136, "symmetry": "Bg", "relative_intensity": null, "raman_active": true, "kinetic_energy": "Na 89%"}, {"frequency_cm-1": 146, "symmetry": "Au (∥ b)", "relative_intensity": 0, "raman_active": false, "kinetic_energy": "Na 67%, V 26%"}, {"frequency_cm-1": 148, "symmetry": "Bu (⊥ b)", "relative_intensity": 2, "raman_active": false, "kinetic_energy": "Na 80%, V 16%"}, {"frequency_cm-1": 156, "symmetry": "Au (∥ b)", "relative_intensity": 4, "raman_active": false, "kinetic_energy": "V 55%, S 31%"}, {"frequency_cm-1": 157, "symmetry": "Bu (⊥ b)", "relative_intensity": 0, "raman_active": false, "kinetic_energy": "V 67%, S 32%"}, {"frequency_cm-1": 168, "symmetry": "Ag", "relative_intensity": null, "raman_active": true, "kinetic_energy": "Na 93%"}, {"frequency_cm-1": 188, "symmetry": "Ag", "relative_intensity": null, "raman_active": true, "kinetic_energy": "Na 90%"}, {"frequency_cm-1": 207, "symmetry": "Bu (⊥ b)", "relative_intensity": 21, "raman_active": false, "kinetic_energy": "Na 48%, S 29%, V 22%"}, {"frequency_cm-1": 215, "symmetry": "Bu (⊥ b)", "relative_intensity": 12, "raman_active": false, "kinetic_energy": "V 37%, Na 35%, S 27%"}, {"frequency_cm-1": 233, "symmetry": "Bg", "relative_intensity": null, "raman_active": true, "kinetic_energy": "S 100%"}, {"frequency_cm-1": 236, "symmetry": "Ag", "relative_intensity": null, "raman_active": true, "kinetic_energy": "S 100%"}, {"frequency_cm-1": 237, "symmetry": "Bg", "relative_intensity": null, "raman_active": true, "kinetic_energy": "S 90%"}, {"frequency_cm-1": 243, "symmetry": "Ag", "relative_intensity": null, "raman_active": true, "kinetic_energy": "S 89%"}, {"frequency_cm-1": 247, "symmetry": "Au (∥ b)", "relative_intensity": 8, "raman_active": false, "kinetic_energy": "S 67%, V 33%", "motion": "stretches V–S"}, {"frequency_cm-1": 263, "symmetry": "Au (∥ b)", "relative_intensity": 100, "raman_active": false, "kinetic_energy": "V 49%, S 48%", "motion": "stretches V–S"}, {"frequency_cm-1": 265, "symmetry": "Bu (⊥ b)", "relative_intensity": 57, "raman_active": false, "kinetic_energy": "S 52%, V 46%", "motion": "stretches V–S"}, {"frequency_cm-1": 275, "symmetry": "Bu (⊥ b)", "relative_intensity": 0, "raman_active": false, "kinetic_energy": "S 78%, V 22%", "motion": "stretches V–S"}, {"frequency_cm-1": 313, "symmetry": "Ag", "relative_intensity": null, "raman_active": true, "kinetic_energy": "S 99%"}, {"frequency_cm-1": 314, "symmetry": "Ag", "relative_intensity": null, "raman_active": true, "kinetic_energy": "S 95%"}, {"frequency_cm-1": 327, "symmetry": "Bu (⊥ b)", "relative_intensity": 7, "raman_active": false, "kinetic_energy": "V 60%, S 40%", "motion": "stretches V–S"}, {"frequency_cm-1": 339, "symmetry": "Bu (⊥ b)", "relative_intensity": 14, "raman_active": false, "kinetic_energy": "V 56%, S 44%", "motion": "stretches V–S"}]}, "structure": {"cell": {"a": 3.577, "c": 19.586}, "sites": [["Na", "3a", 0, 0, 0], ["V", "3b", 0, 0, 0.5], ["S", "6c", 0, 0, 0.2355]], "relaxed_in": "r²SCAN", "starting_structure": "a calculated one from the Materials Project"}, "ground_state": {"method": "r²SCAN", "program": "dft", "energy_above_hull_meV_per_atom": 0, "magnetic_order": "ferromagnetic", "kind_of_order_is_decided_in_this_method": false}, "notes_on_the_results": {"notes": ["In r²SCAN the gap is under 0.3 eV, so the crystal was relaxed again in r²SCAN+U, with a U of 1 eV on V. These results are for that crystal, and the structure that is given is the one from which it began. The new cell is 1.6% larger, with the space group C2/m, and its gap on the k-mesh is 0.68 eV. Any axes, sites and symmetries in these results are that group's. In our tests HSE06's electronic permittivity was 5% below the measured one in MnO, and 7 to 25% below PBEsol+U's in four oxides.", "The Born charges, as means over directions and each element's atoms, are 1.27 for Na, 2.90 for V and −2.09 for S. A line's dipole needn't follow from the mean Born charges, since their principal values run from 1.02 to 1.76 for Na, from 0.93 to 4.62 for V and from −2.67 to −1.32 for S.", "In r²SCAN+U the crystal relaxed again into space group C2/m. So the given structure's own values may differ.", "The crystal has no gap in r²SCAN, and a separate run found one of 1.37 eV in HSE06.", "The remaining notes are on the crystal's structure and ground state.", "The magnetic order is undecided, since the lowest states are too close to rank with confidence.", "A distortion to a lower symmetry strains the crystal by up to 1.5%, which is averaged out in the structure that is given."]}, "run_times": {"this_property": ["r²SCAN+U single point, 6 runs (16 atoms, spin-polarised): from 10 s (24 k-points, light settings) to 22 s (48 k-points) on 4 vCPUs (AMD EPYC), summing to 98 s.", "r²SCAN+U single point, 2 runs (spin-polarised): 10 s (8 atoms, 270 k-points) and 28 s (16 atoms, 192 k-points) on 16 vCPUs (AMD EPYC).", "r²SCAN+U search for the lowest filling of the orbitals, 3 runs (16 atoms, 15 k-points, spin-polarised, light settings): 12 s to 3.0 min each on 4 vCPUs (AMD EPYC), summing to 4.1 min.", "r²SCAN+U relaxation, 4 runs (16 atoms, spin-polarised): from 25 s (144 k-points, 2 steps) to 39 s (80 k-points, 4 steps) on 16 vCPUs (AMD EPYC), summing to 2.0 min.", "r²SCAN+U single point with band energies, 3 runs (8 atoms, 270 k-points, spin-polarised): from 10 s (bands at 8 k-points) to 12 s (bands at 39 k-points) on 16 vCPUs (AMD EPYC), summing to 34 s.", "r²SCAN+U finite-difference Γ-point phonons with their ground state (8 atoms, 160 k-points, spin-polarised): 8.4 min on 16 vCPUs (AMD EPYC).", "r²SCAN+U single point with Berry-phase polarisation, 17 runs (8 atoms, 726 k-points, spin-polarised): 20 to 63 s each on 16 vCPUs (AMD EPYC), summing to 12 min.", "HSE06 single point (8 atoms, 60 k-points, spin-polarised): 4.5 min on 16 vCPUs (AMD EPYC).", "HSE06 DFPT permittivity and Born charges with their ground state (8 atoms, 60 k-points, further k-points of its own for the field's response, spin-polarised): 5.2 min on 32 vCPUs (AMD EPYC).", "Together these used 11 vCPU-hours."]}}